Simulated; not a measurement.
{"material": "amorphous Si₀.₈In₀.₂O₁.₉ on GaN", "family": "amorphous insulators on GaN and silicon carbide", "design": {"channel": "GaN", "host": "Si", "guest": "In", "share": 0.2, "nitrogen": 0}, "what": "one periodic stack of amorphous Si₀.₈In₀.₂O₁.₉ and GaN(0001), with two interfaces", "formula": "Ga120In8H18N120O85Si32", "method": "Quenched from the melt with the learned potential PET-MAD, and partly relaxed in r²SCAN with the channel's inner planes held. The barriers use this stack's line-up, HSE06 edges for the channel, and dielectric-dependent PBE0 edges for the vibrating glass. The channel is two mirrored halves, whose backs are capped with hydrogen and face each other across a gap.", "check_against_measurements": {"summary": "Barriers for holes were compared with 18 photoemission values from three groups, mostly of simple oxides on GaN. A change of insulator within one group's values was 0.63 eV off, against 1.03 eV for predicting no change, but among the metal oxides alone it was hardly better than predicting no change. Barriers for electrons failed the same check (1.6 eV off, no better than no change), and oxynitrides, the interface's own dipole and the other properties are unchecked.", "properties": {"barrier for holes": {"bar": "missed, with an error in a change of 0.63 eV, where 0.5 was allowed and predicting no change gives 1.03", "least_change_taken_as_resolved": "0.65 eV"}}, "failed": {"barrier for electrons": "an error in a change of 1.63 eV, against a bar of 0.50 and 1.60 for predicting no change"}}, "known_limit": "Against 12 measured cases on GaN and SiC, ten of this method's conduction edges were within about 0.8 eV, as often high as low. MgO's was about 3 eV too low, and that of an oxide of Al and Ti 1.5 eV too high. So a change in the barrier for electrons between insulators was no better than predicting none.", "caveats": ["By our own rule, a cell is partly crystallised if its cations' strongest Bragg peak is over half a perfect crystal's. Glassy ones have 0.15 to 0.4 of it, and some lie between.", "The hybrid's gaps of these glasses can miss those of real films by about 2 eV either way. Silica's is 9.9 eV against a measured 8.9 (Afanas'ev and Stesmans, 2000), and MgO's barriers on GaN are 2.3 eV for holes and 0.1 for electrons, against a measured 1.2 and 2.8 (Supardan and colleagues, 2019)."], "against_photoemission": "This very pair wasn't compared. In the check's SiO₂ on GaN, the barrier for holes is within 0.1 eV of the median of 2 series of measurements (whose values span 1.2 eV). This design may miss by another amount.", "quench_ps": 13.8, "partly_crystallised": false, "strongest_bragg_peak_of_the_cations": 0.18, "barriers_ev": {"electrons": 1.496, "holes": 2.442}, "r2scan_gap_at_one_k_point_ev": 1.186, "largest_force_left_ev_angstrom": 0.112, "structure_from_learned_potential": {"lattice_angstrom": [[9.567, 5.524, 0.0], [-9.567, 5.524, 0.0], [0.0, 0.0, 47.004]], "sites_fractional": [["Ga", 0.0248, 0.5114, 0.5978], ["Ga", 0.1644, 0.8302, 0.5957], ["Ga", 0.001, 0.0053, 0.5942], ["Ga", 0.1731, 0.3367, 0.5983], ["Ga", 0.3401, 0.6663, 0.5985], ["Ga", 0.3405, 0.1729, 0.5968], ["Ga", 0.5176, 0.4967, 0.5955], ["Ga", 0.669, 0.8372, 0.5936], ["Ga", 0.5038, 0.0024, 0.5953], ["Ga", 0.6712, 0.3479, 0.5956], ["Ga", 0.8405, 0.6759, 0.5991], ["Ga", 0.8334, 0.1808, 0.5984], ["N", 0.1808, 0.675, 0.5815], ["N", 0.3331, 0.0013, 0.5848], ["N", 0.1714, 0.1705, 0.584], ["N", 0.3442, 0.4987, 0.5851], ["N", 0.5042, 0.8374, 0.5811], ["N", 0.4988, 0.3279, 0.5796], ["N", 0.6726, 0.671, 0.5828], ["N", 0.8346, 0.0111, 0.5833], ["N", 0.6676, 0.1764, 0.5833], ["N", 0.851, 0.5112, 0.5857], ["N", 0.0028, 0.8396, 0.5821], ["N", 0.0068, 0.3363, 0.5839], ["Ga", 0.1687, 0.6675, 0.5412], ["Ga", 0.333, 0.0001, 0.5422], ["Ga", 0.1681, 0.1681, 0.5419], ["Ga", 0.3349, 0.5001, 0.5427], ["Ga", 0.4994, 0.8331, 0.5409], ["Ga", 0.4994, 0.3323, 0.5399], ["Ga", 0.6674, 0.6669, 0.5414], ["Ga", 0.8333, 0.0022, 0.5415], ["Ga", 0.6669, 0.1679, 0.5418], ["Ga", 0.8369, 0.5025, 0.5428], ["Ga", 0.9999, 0.8334, 0.5413], ["Ga", 0.0009, 0.3336, 0.5422], ["N", 0.0, 0.5, 0.528], ["N", 0.1667, 0.8333, 0.528], ["N", 0.0, 0.0, 0.528], ["N", 0.1667, 0.3333, 0.528], ["N", 0.3333, 0.6667, 0.528], ["N", 0.3333, 0.1667, 0.528], ["N", 0.5, 0.5, 0.528], ["N", 0.6667, 0.8333, 0.528], ["N", 0.5, 0.0, 0.528], ["N", 0.6667, 0.3333, 0.528], ["N", 0.8333, 0.6667, 0.528], ["N", 0.8333, 0.1667, 0.528], ["Ga", 0.0, 0.5, 0.4864], ["Ga", 0.1667, 0.8333, 0.4864], ["Ga", 0.0, 0.0, 0.4864], ["Ga", 0.1667, 0.3333, 0.4864], ["Ga", 0.3333, 0.6667, 0.4864], ["Ga", 0.3333, 0.1667, 0.4864], ["Ga", 0.5, 0.5, 0.4864], ["Ga", 0.6667, 0.8333, 0.4864], ["Ga", 0.5, 0.0, 0.4864], ["Ga", 0.6667, 0.3333, 0.4864], ["Ga", 0.8333, 0.6667, 0.4864], ["Ga", 0.8333, 0.1667, 0.4864], ["N", 0.1667, 0.6667, 0.4728], ["N", 0.3333, 1.0, 0.4728], ["N", 0.1667, 0.1667, 0.4728], ["N", 0.3333, 0.5, 0.4728], ["N", 0.5, 0.8333, 0.4728], ["N", 0.5, 0.3333, 0.4728], ["N", 0.6667, 0.6667, 0.4728], ["N", 0.8333, 1.0, 0.4728], ["N", 0.6667, 0.1667, 0.4728], ["N", 0.8333, 0.5, 0.4728], ["N", 0.0, 0.8333, 0.4728], ["N", 1.0, 0.3333, 0.4728], ["Ga", 0.1667, 0.6667, 0.4312], ["Ga", 0.3333, 1.0, 0.4312], ["Ga", 0.1667, 0.1667, 0.4312], ["Ga", 0.3333, 0.5, 0.4312], ["Ga", 0.5, 0.8333, 0.4312], ["Ga", 0.5, 0.3333, 0.4312], ["Ga", 0.6667, 0.6667, 0.4312], ["Ga", 0.8333, 1.0, 0.4312], ["Ga", 0.6667, 0.1667, 0.4312], ["Ga", 0.8333, 0.5, 0.4312], ["Ga", 0.0, 0.8333, 0.4312], ["Ga", 1.0, 0.3333, 0.4312], ["N", 0.0, 0.5, 0.4175], ["N", 0.1667, 0.8333, 0.4175], ["N", 0.0, 0.0, 0.4175], ["N", 0.1667, 0.3333, 0.4175], ["N", 0.3333, 0.6667, 0.4175], ["N", 0.3333, 0.1667, 0.4175], ["N", 0.5, 0.5, 0.4175], ["N", 0.6667, 0.8333, 0.4175], ["N", 0.5, 0.0, 0.4175], ["N", 0.6667, 0.3333, 0.4175], ["N", 0.8333, 0.6667, 0.4175], ["N", 0.8333, 0.1667, 0.4175], ["Ga", 0.0, 0.5, 0.3759], ["Ga", 0.1667, 0.8333, 0.3759], ["Ga", 0.0, 0.0, 0.3759], ["Ga", 0.1667, 0.3333, 0.3759], ["Ga", 0.3333, 0.6667, 0.3759], ["Ga", 0.3333, 0.1667, 0.3759], ["Ga", 0.5, 0.5, 0.3759], ["Ga", 0.6667, 0.8333, 0.3759], ["Ga", 0.5, 0.0, 0.3759], ["Ga", 0.6667, 0.3333, 0.3759], ["Ga", 0.8333, 0.6667, 0.3759], ["Ga", 0.8333, 0.1667, 0.3759], ["N", 0.1667, 0.6667, 0.3623], ["N", 0.3333, 1.0, 0.3623], ["N", 0.1667, 0.1667, 0.3623], ["N", 0.3333, 0.5, 0.3623], ["N", 0.5, 0.8333, 0.3623], ["N", 0.5, 0.3333, 0.3623], ["N", 0.6667, 0.6667, 0.3623], ["N", 0.8333, 1.0, 0.3623], ["N", 0.6667, 0.1667, 0.3623], ["N", 0.8333, 0.5, 0.3623], ["N", 0.0, 0.8333, 0.3623], ["N", 1.0, 0.3333, 0.3623], ["H", 0.3333, 1.0, 0.3406], ["H", 0.1667, 0.1667, 0.3406], ["H", 0.3333, 0.5, 0.3406], ["H", 0.5, 0.8333, 0.3406], ["H", 0.6667, 0.6667, 0.3406], ["H", 0.6667, 0.1667, 0.3406], ["H", 0.8333, 0.5, 0.3406], ["H", 0.0, 0.8333, 0.3406], ["H", 1.0, 0.3333, 0.3406], ["Ga", 0.9979, 0.5006, 0.9984], ["Ga", 0.1697, 0.837, 0.9966], ["Ga", 0.0065, 0.0029, 0.0002], ["Ga", 0.1617, 0.3341, 0.0007], ["Ga", 0.3328, 0.6608, 0.0003], ["Ga", 0.3281, 0.1683, 0.9976], ["Ga", 0.4816, 0.4792, 0.9986], ["Ga", 0.6615, 0.8263, 0.004], ["Ga", 0.4999, 0.9954, 0.9979], ["Ga", 0.6642, 0.3298, 0.0025], ["Ga", 0.8372, 0.6653, 0.9962], ["Ga", 0.8318, 0.1681, 0.0029], ["N", 0.1671, 0.6639, 0.0127], ["N", 0.337, 0.9996, 0.0122], ["N", 0.1637, 0.1695, 0.0145], ["N", 0.3297, 0.4945, 0.0152], ["N", 0.4991, 0.8304, 0.0142], ["N", 0.4981, 0.3265, 0.015], ["N", 0.6604, 0.6558, 0.0094], ["N", 0.8319, 0.9962, 0.0123], ["N", 0.6631, 0.1592, 0.0146], ["N", 0.8326, 0.502, 0.0136], ["N", 0.999, 0.833, 0.0125], ["N", 0.9966, 0.334, 0.0144], ["Ga", 0.1665, 0.6664, 0.0542], ["Ga", 0.3337, 0.9999, 0.0538], ["Ga", 0.1675, 0.1677, 0.0553], ["Ga", 0.3331, 0.4993, 0.0556], ["Ga", 0.4986, 0.8336, 0.0556], ["Ga", 0.4989, 0.3316, 0.0555], ["Ga", 0.6661, 0.6629, 0.0542], ["Ga", 0.8345, 0.0003, 0.0555], ["Ga", 0.665, 0.1649, 0.0556], ["Ga", 0.8342, 0.5009, 0.0548], ["Ga", 0.0006, 0.8329, 0.0542], ["Ga", 0.0009, 0.3349, 0.0555], ["N", 0.0, 0.5, 0.0689], ["N", 0.1667, 0.8333, 0.0689], ["N", 0.0, 0.0, 0.0689], ["N", 0.1667, 0.3333, 0.0689], ["N", 0.3333, 0.6667, 0.0689], ["N", 0.3333, 0.1667, 0.0689], ["N", 0.5, 0.5, 0.0689], ["N", 0.6667, 0.8333, 0.0689], ["N", 0.5, 0.0, 0.0689], ["N", 0.6667, 0.3333, 0.0689], ["N", 0.8333, 0.6667, 0.0689], ["N", 0.8333, 0.1667, 0.0689], ["Ga", 0.0, 0.5, 0.1105], ["Ga", 0.1667, 0.8333, 0.1105], ["Ga", 0.0, 0.0, 0.1105], ["Ga", 0.1667, 0.3333, 0.1105], ["Ga", 0.3333, 0.6667, 0.1105], ["Ga", 0.3333, 0.1667, 0.1105], ["Ga", 0.5, 0.5, 0.1105], ["Ga", 0.6667, 0.8333, 0.1105], ["Ga", 0.5, 0.0, 0.1105], ["Ga", 0.6667, 0.3333, 0.1105], ["Ga", 0.8333, 0.6667, 0.1105], ["Ga", 0.8333, 0.1667, 0.1105], ["N", 0.1667, 0.6667, 0.1241], ["N", 0.3333, 1.0, 0.1241], ["N", 0.1667, 0.1667, 0.1241], ["N", 0.3333, 0.5, 0.1241], ["N", 0.5, 0.8333, 0.1241], ["N", 0.5, 0.3333, 0.1241], ["N", 0.6667, 0.6667, 0.1241], ["N", 0.8333, 1.0, 0.1241], ["N", 0.6667, 0.1667, 0.1241], ["N", 0.8333, 0.5, 0.1241], ["N", 0.0, 0.8333, 0.1241], ["N", 1.0, 0.3333, 0.1241], ["Ga", 0.1667, 0.6667, 0.1658], ["Ga", 0.3333, 1.0, 0.1658], ["Ga", 0.1667, 0.1667, 0.1658], ["Ga", 0.3333, 0.5, 0.1658], ["Ga", 0.5, 0.8333, 0.1658], ["Ga", 0.5, 0.3333, 0.1658], ["Ga", 0.6667, 0.6667, 0.1658], ["Ga", 0.8333, 1.0, 0.1658], ["Ga", 0.6667, 0.1667, 0.1658], ["Ga", 0.8333, 0.5, 0.1658], ["Ga", 0.0, 0.8333, 0.1658], ["Ga", 1.0, 0.3333, 0.1658], ["N", 0.0, 0.5, 0.1794], ["N", 0.1667, 0.8333, 0.1794], ["N", 0.0, 0.0, 0.1794], ["N", 0.1667, 0.3333, 0.1794], ["N", 0.3333, 0.6667, 0.1794], ["N", 0.3333, 0.1667, 0.1794], ["N", 0.5, 0.5, 0.1794], ["N", 0.6667, 0.8333, 0.1794], ["N", 0.5, 0.0, 0.1794], ["N", 0.6667, 0.3333, 0.1794], ["N", 0.8333, 0.6667, 0.1794], ["N", 0.8333, 0.1667, 0.1794], ["Ga", 0.0, 0.5, 0.221], ["Ga", 0.1667, 0.8333, 0.221], ["Ga", 0.0, 0.0, 0.221], ["Ga", 0.1667, 0.3333, 0.221], ["Ga", 0.3333, 0.6667, 0.221], ["Ga", 0.3333, 0.1667, 0.221], ["Ga", 0.5, 0.5, 0.221], ["Ga", 0.6667, 0.8333, 0.221], ["Ga", 0.5, 0.0, 0.221], ["Ga", 0.6667, 0.3333, 0.221], ["Ga", 0.8333, 0.6667, 0.221], ["Ga", 0.8333, 0.1667, 0.221], ["N", 0.1667, 0.6667, 0.2346], ["N", 0.3333, 1.0, 0.2346], ["N", 0.1667, 0.1667, 0.2346], ["N", 0.3333, 0.5, 0.2346], ["N", 0.5, 0.8333, 0.2346], ["N", 0.5, 0.3333, 0.2346], ["N", 0.6667, 0.6667, 0.2346], ["N", 0.8333, 1.0, 0.2346], ["N", 0.6667, 0.1667, 0.2346], ["N", 0.8333, 0.5, 0.2346], ["N", 0.0, 0.8333, 0.2346], ["N", 1.0, 0.3333, 0.2346], ["H", 0.3333, 1.0, 0.2563], ["H", 0.1667, 0.1667, 0.2563], ["H", 0.3333, 0.5, 0.2563], ["H", 0.5, 0.8333, 0.2563], ["H", 0.6667, 0.6667, 0.2563], ["H", 0.6667, 0.1667, 0.2563], ["H", 0.8333, 0.5, 0.2563], ["H", 0.0, 0.8333, 0.2563], ["H", 1.0, 0.3333, 0.2563], ["O", 0.0273, 0.3979, 0.8912], ["O", 0.1311, 0.1607, 0.7015], ["O", 0.3126, 0.0939, 0.7399], ["O", 0.7899, 0.1929, 0.8708], ["O", 0.7029, 0.8885, 0.6362], ["Si", 0.6663, 0.1199, 0.7489], ["O", 0.1555, 0.9577, 0.788], ["O", 0.5996, 0.5738, 0.8801], ["O", 0.4299, 0.239, 0.6963], ["Si", 0.1909, 0.6916, 0.8395], ["Si", 0.0114, 0.7339, 0.9401], ["Si", 0.8959, 0.4159, 0.7561], ["O", 0.635, 0.7932, 0.8305], ["O", 0.4152, 0.3694, 0.7691], ["Si", 0.6165, 0.6005, 0.7064], ["O", 0.1714, 0.3199, 0.6399], ["Si", 0.0023, 0.0328, 0.8478], ["In", 0.1734, 0.1363, 0.6589], ["Si", 0.7344, 0.8753, 0.7453], ["O", 0.8342, 0.7459, 0.6339], ["O", 0.1363, 0.9299, 0.673], ["Si", 0.2802, 0.3392, 0.9438], ["O", 0.6646, 0.3008, 0.9646], ["O", 0.4768, 0.7691, 0.9182], ["O", 0.5886, 0.1711, 0.7268], ["O", 0.201, 0.8447, 0.8365], ["O", 0.2099, 0.6013, 0.9229], ["Si", 0.851, 0.5253, 0.6996], ["O", 0.1524, 0.3335, 0.9618], ["Si", 0.3317, 0.5581, 0.7137], ["O", 0.6655, 0.7453, 0.7233], ["O", 0.668, 0.9782, 0.7402], ["O", 0.2337, 0.7474, 0.6746], ["O", 0.7284, 0.8314, 0.7777], ["O", 0.9001, 0.9908, 0.8194], ["Si", 0.1075, 0.7735, 0.6643], ["O", 0.9334, 0.9048, 0.8699], ["O", 0.6326, 0.4516, 0.6236], ["O", 0.8155, 0.1627, 0.6879], ["O", 0.7861, 0.5104, 0.8521], ["O", 0.9231, 0.1413, 0.912], ["O", 0.0376, 0.4419, 0.7709], ["Si", 0.0863, 0.5616, 0.9006], ["O", 0.4579, 0.6047, 0.7972], ["Si", 0.5613, 0.9233, 0.9327], ["In", 0.5639, 0.3955, 0.8603], ["Si", 0.1409, 0.3817, 0.7683], ["O", 0.8975, 0.9704, 0.7362], ["O", 0.3831, 0.9673, 0.7025], ["O", 0.0181, 0.4002, 0.673], ["O", 0.7292, 0.5484, 0.7138], ["O", 0.3581, 0.2102, 0.6364], ["Si", 0.477, 0.7324, 0.8173], ["O", 0.3441, 0.9097, 0.7654], ["O", 0.0197, 0.1785, 0.8609], ["O", 0.4404, 0.3821, 0.8256], ["Si", 0.8447, 0.8805, 0.6482], ["Si", 0.9435, 0.2331, 0.883], ["O", 0.3943, 0.3462, 0.9675], ["O", 0.991, 0.6252, 0.9141], ["O", 0.0774, 0.5977, 0.8162], ["O", 0.9269, 0.4889, 0.7247], ["Si", 0.4336, 0.1186, 0.7154], ["O", 0.2299, 0.4621, 0.7386], ["O", 0.1588, 0.0625, 0.8373], ["O", 0.0587, 0.8915, 0.9252], ["Si", 0.7748, 0.8355, 0.8109], ["Si", 0.2255, 0.9829, 0.8204], ["In", 0.0084, 0.9083, 0.7091], ["Si", 0.8518, 0.2922, 0.6673], ["O", 0.9464, 0.4542, 0.9608], ["O", 0.8065, 0.455, 0.7761], ["O", 0.5631, 0.2247, 0.8772], ["O", 0.5169, 0.8506, 0.6792], ["O", 0.777, 0.3892, 0.6771], ["O", 0.1366, 0.7596, 0.9612], ["O", 0.2777, 0.5105, 0.6811], ["Si", 0.8632, 0.075, 0.9422], ["O", 0.4424, 0.7039, 0.6317], ["O", 0.8666, 0.6861, 0.9576], ["O", 0.0995, 0.8383, 0.7367], ["O", 0.1429, 0.6473, 0.8716], ["O", 0.36, 0.714, 0.7191], ["O", 0.7732, 0.3044, 0.9166], ["Si", 0.373, 0.8219, 0.6942], ["O", 0.834, 0.1859, 0.9612], ["O", 0.3544, 0.4747, 0.923], ["O", 0.4946, 0.9555, 0.96], ["O", 0.985, 0.0206, 0.6341], ["In", 0.9473, 0.1641, 0.7182], ["O", 0.5927, 0.5735, 0.6729], ["Si", 0.1204, 0.0384, 0.9417], ["O", 0.2138, 0.1884, 0.926], ["In", 0.2884, 0.2765, 0.7357], ["O", 0.3397, 0.6913, 0.8365], ["O", 0.8224, 0.2565, 0.6339], ["O", 0.392, 0.64, 0.9656], ["In", 0.7931, 0.6992, 0.8666], ["O", 0.4934, 0.8681, 0.8003], ["O", 0.9645, 0.6662, 0.6827], ["Si", 0.2177, 0.939, 0.7584], ["Si", 0.3586, 0.6213, 0.932], ["O", 0.8252, 0.7239, 0.8171], ["O", 0.8286, 0.2454, 0.7476], ["O", 0.9765, 0.0365, 0.9573], ["Si", 0.671, 0.1906, 0.8924], ["O", 0.0907, 0.7516, 0.6307], ["O", 0.3942, 0.0565, 0.813], ["O", 0.2003, 0.0369, 0.9702], ["O", 0.7124, 0.9343, 0.943], ["In", 0.537, 0.3698, 0.6614], ["Si", 0.5401, 0.8553, 0.6454], ["Si", 0.1617, 0.4496, 0.6557], ["O", 0.859, 0.898, 0.6815], ["In", 0.8783, 0.5614, 0.8137], ["O", 0.5947, 0.0379, 0.908], ["Si", 0.4565, 0.985, 0.7918], ["Si", 0.3916, 0.4328, 0.7986], ["O", 0.0801, 0.2265, 0.7542], ["Si", 0.8045, 0.3232, 0.95], ["O", 0.1582, 0.5354, 0.628], ["O", 0.6016, 0.1127, 0.7795], ["O", 0.4517, 0.512, 0.7181], ["O", 0.2222, 0.3885, 0.7966], ["O", 0.5205, 0.9804, 0.6332]]}, "structure_after_r2scan": {"lattice_angstrom": [[9.567, 5.524, 0.0], [-9.567, 5.524, 0.0], [0.0, 0.0, 47.004]], "sites_fractional": [["Ga", 0.0173, 0.5063, 0.5992], ["Ga", 0.1631, 0.83, 0.5964], ["Ga", 0.9972, 0.002, 0.5952], ["Ga", 0.169, 0.3338, 0.5989], ["Ga", 0.3419, 0.6691, 0.5969], ["Ga", 0.3364, 0.1706, 0.5971], ["Ga", 0.5143, 0.4946, 0.5958], ["Ga", 0.6677, 0.8357, 0.5936], ["Ga", 0.5017, 0.0018, 0.5957], ["Ga", 0.6669, 0.3458, 0.5962], ["Ga", 0.8372, 0.6735, 0.5983], ["Ga", 0.83, 0.1792, 0.5988], ["N", 0.1763, 0.6705, 0.5828], ["N", 0.3314, 0.0001, 0.5848], ["N", 0.167, 0.1679, 0.5844], ["N", 0.3401, 0.497, 0.5855], ["N", 0.504, 0.8375, 0.5811], ["N", 0.4953, 0.3263, 0.5797], ["N", 0.6685, 0.6685, 0.5826], ["N", 0.8325, 0.0097, 0.5837], ["N", 0.665, 0.1752, 0.5835], ["N", 0.8465, 0.5084, 0.5857], ["N", 0.001, 0.8383, 0.5823], ["N", 0.004, 0.3346, 0.5843], ["Ga", 0.1679, 0.667, 0.5418], ["Ga", 0.3328, 0.0001, 0.5423], ["Ga", 0.1674, 0.1675, 0.5421], ["Ga", 0.3342, 0.4992, 0.5427], ["Ga", 0.4999, 0.8335, 0.5406], ["Ga", 0.4991, 0.3321, 0.5399], ["Ga", 0.6669, 0.6665, 0.5412], ["Ga", 0.8334, 0.0024, 0.5417], ["Ga", 0.6666, 0.168, 0.5419], ["Ga", 0.8364, 0.5019, 0.5428], ["Ga", 0.9999, 0.8336, 0.5414], ["Ga", 0.0005, 0.3335, 0.5424], ["N", 0.0, 0.5, 0.528], ["N", 0.1667, 0.8333, 0.528], ["N", 0.0, 0.0, 0.528], ["N", 0.1667, 0.3333, 0.528], ["N", 0.3333, 0.6667, 0.528], ["N", 0.3333, 0.1667, 0.528], ["N", 0.5, 0.5, 0.528], ["N", 0.6667, 0.8333, 0.528], ["N", 0.5, 0.0, 0.528], ["N", 0.6667, 0.3333, 0.528], ["N", 0.8333, 0.6667, 0.528], ["N", 0.8333, 0.1667, 0.528], ["Ga", 0.0, 0.5, 0.4864], ["Ga", 0.1667, 0.8333, 0.4864], ["Ga", 0.0, 0.0, 0.4864], ["Ga", 0.1667, 0.3333, 0.4864], ["Ga", 0.3333, 0.6667, 0.4864], ["Ga", 0.3333, 0.1667, 0.4864], ["Ga", 0.5, 0.5, 0.4864], ["Ga", 0.6667, 0.8333, 0.4864], ["Ga", 0.5, 0.0, 0.4864], ["Ga", 0.6667, 0.3333, 0.4864], ["Ga", 0.8333, 0.6667, 0.4864], ["Ga", 0.8333, 0.1667, 0.4864], ["N", 0.1667, 0.6667, 0.4728], ["N", 0.3333, 1.0, 0.4728], ["N", 0.1667, 0.1667, 0.4728], ["N", 0.3333, 0.5, 0.4728], ["N", 0.5, 0.8333, 0.4728], ["N", 0.5, 0.3333, 0.4728], ["N", 0.6667, 0.6667, 0.4728], ["N", 0.8333, 1.0, 0.4728], ["N", 0.6667, 0.1667, 0.4728], ["N", 0.8333, 0.5, 0.4728], ["N", 0.0, 0.8333, 0.4728], ["N", 1.0, 0.3333, 0.4728], ["Ga", 0.1667, 0.6667, 0.4312], ["Ga", 0.3333, 1.0, 0.4312], ["Ga", 0.1667, 0.1667, 0.4312], ["Ga", 0.3333, 0.5, 0.4312], ["Ga", 0.5, 0.8333, 0.4312], ["Ga", 0.5, 0.3333, 0.4312], ["Ga", 0.6667, 0.6667, 0.4312], ["Ga", 0.8333, 1.0, 0.4312], ["Ga", 0.6667, 0.1667, 0.4312], ["Ga", 0.8333, 0.5, 0.4312], ["Ga", 0.0, 0.8333, 0.4312], ["Ga", 1.0, 0.3333, 0.4312], ["N", 0.0, 0.5, 0.4175], ["N", 0.1667, 0.8333, 0.4175], ["N", 0.0, 0.0, 0.4175], ["N", 0.1667, 0.3333, 0.4175], ["N", 0.3333, 0.6667, 0.4175], ["N", 0.3333, 0.1667, 0.4175], ["N", 0.5, 0.5, 0.4175], ["N", 0.6667, 0.8333, 0.4175], ["N", 0.5, 0.0, 0.4175], ["N", 0.6667, 0.3333, 0.4175], ["N", 0.8333, 0.6667, 0.4175], ["N", 0.8333, 0.1667, 0.4175], ["Ga", 0.0, 0.5, 0.3759], ["Ga", 0.1667, 0.8333, 0.3759], ["Ga", 0.0, 0.0, 0.3759], ["Ga", 0.1667, 0.3333, 0.3759], ["Ga", 0.3333, 0.6667, 0.3759], ["Ga", 0.3333, 0.1667, 0.3759], ["Ga", 0.5, 0.5, 0.3759], ["Ga", 0.6667, 0.8333, 0.3759], ["Ga", 0.5, 0.0, 0.3759], ["Ga", 0.6667, 0.3333, 0.3759], ["Ga", 0.8333, 0.6667, 0.3759], ["Ga", 0.8333, 0.1667, 0.3759], ["N", 0.1667, 0.6667, 0.3623], ["N", 0.3333, 1.0, 0.3623], ["N", 0.1667, 0.1667, 0.3623], ["N", 0.3333, 0.5, 0.3623], ["N", 0.5, 0.8333, 0.3623], ["N", 0.5, 0.3333, 0.3623], ["N", 0.6667, 0.6667, 0.3623], ["N", 0.8333, 1.0, 0.3623], ["N", 0.6667, 0.1667, 0.3623], ["N", 0.8333, 0.5, 0.3623], ["N", 0.0, 0.8333, 0.3623], ["N", 1.0, 0.3333, 0.3623], ["H", 0.3333, 1.0, 0.3406], ["H", 0.1667, 0.1667, 0.3406], ["H", 0.3333, 0.5, 0.3406], ["H", 0.5, 0.8333, 0.3406], ["H", 0.6667, 0.6667, 0.3406], ["H", 0.6667, 0.1667, 0.3406], ["H", 0.8333, 0.5, 0.3406], ["H", 0.0, 0.8333, 0.3406], ["H", 1.0, 0.3333, 0.3406], ["Ga", 0.9934, 0.497, 0.9983], ["Ga", 0.1644, 0.8312, 0.9973], ["Ga", 0.0112, 0.0021, 0.0002], ["Ga", 0.1598, 0.3333, 0.0013], ["Ga", 0.3313, 0.6601, 0.0006], ["Ga", 0.3238, 0.168, 0.9978], ["Ga", 0.4795, 0.4771, 0.999], ["Ga", 0.6606, 0.8258, 0.0042], ["Ga", 0.4976, 0.9949, 0.9978], ["Ga", 0.6617, 0.3284, 0.0029], ["Ga", 0.8342, 0.6644, 0.9971], ["Ga", 0.83, 0.1654, 0.0022], ["N", 0.1641, 0.661, 0.0127], ["N", 0.333, 0.9987, 0.0115], ["N", 0.1633, 0.1707, 0.0155], ["N", 0.3287, 0.4943, 0.0152], ["N", 0.4977, 0.8302, 0.0142], ["N", 0.4957, 0.3249, 0.0152], ["N", 0.6579, 0.6547, 0.01], ["N", 0.833, 0.9953, 0.0119], ["N", 0.662, 0.1576, 0.0145], ["N", 0.8302, 0.5005, 0.0138], ["N", 0.9967, 0.8301, 0.0133], ["N", 0.9935, 0.3319, 0.0143], ["Ga", 0.1659, 0.6657, 0.0543], ["Ga", 0.3333, 0.0001, 0.0536], ["Ga", 0.1673, 0.1678, 0.0558], ["Ga", 0.3329, 0.4992, 0.0557], ["Ga", 0.4984, 0.8336, 0.0556], ["Ga", 0.4987, 0.3317, 0.0557], ["Ga", 0.6657, 0.6627, 0.0543], ["Ga", 0.8348, 0.0004, 0.0552], ["Ga", 0.665, 0.1647, 0.0555], ["Ga", 0.8339, 0.5009, 0.0548], ["Ga", 0.0001, 0.8326, 0.0546], ["Ga", 0.0002, 0.3345, 0.0554], ["N", 0.0, 0.5, 0.0689], ["N", 0.1667, 0.8333, 0.0689], ["N", 0.0, 0.0, 0.0689], ["N", 0.1667, 0.3333, 0.0689], ["N", 0.3333, 0.6667, 0.0689], ["N", 0.3333, 0.1667, 0.0689], ["N", 0.5, 0.5, 0.0689], ["N", 0.6667, 0.8333, 0.0689], ["N", 0.5, 0.0, 0.0689], ["N", 0.6667, 0.3333, 0.0689], ["N", 0.8333, 0.6667, 0.0689], ["N", 0.8333, 0.1667, 0.0689], ["Ga", 0.0, 0.5, 0.1105], ["Ga", 0.1667, 0.8333, 0.1105], ["Ga", 0.0, 0.0, 0.1105], ["Ga", 0.1667, 0.3333, 0.1105], ["Ga", 0.3333, 0.6667, 0.1105], ["Ga", 0.3333, 0.1667, 0.1105], ["Ga", 0.5, 0.5, 0.1105], ["Ga", 0.6667, 0.8333, 0.1105], ["Ga", 0.5, 0.0, 0.1105], ["Ga", 0.6667, 0.3333, 0.1105], ["Ga", 0.8333, 0.6667, 0.1105], ["Ga", 0.8333, 0.1667, 0.1105], ["N", 0.1667, 0.6667, 0.1241], ["N", 0.3333, 1.0, 0.1241], ["N", 0.1667, 0.1667, 0.1241], ["N", 0.3333, 0.5, 0.1241], ["N", 0.5, 0.8333, 0.1241], ["N", 0.5, 0.3333, 0.1241], ["N", 0.6667, 0.6667, 0.1241], ["N", 0.8333, 1.0, 0.1241], ["N", 0.6667, 0.1667, 0.1241], ["N", 0.8333, 0.5, 0.1241], ["N", 0.0, 0.8333, 0.1241], ["N", 1.0, 0.3333, 0.1241], ["Ga", 0.1667, 0.6667, 0.1658], ["Ga", 0.3333, 1.0, 0.1658], ["Ga", 0.1667, 0.1667, 0.1658], ["Ga", 0.3333, 0.5, 0.1658], ["Ga", 0.5, 0.8333, 0.1658], ["Ga", 0.5, 0.3333, 0.1658], ["Ga", 0.6667, 0.6667, 0.1658], ["Ga", 0.8333, 1.0, 0.1658], ["Ga", 0.6667, 0.1667, 0.1658], ["Ga", 0.8333, 0.5, 0.1658], ["Ga", 0.0, 0.8333, 0.1658], ["Ga", 1.0, 0.3333, 0.1658], ["N", 0.0, 0.5, 0.1794], ["N", 0.1667, 0.8333, 0.1794], ["N", 0.0, 0.0, 0.1794], ["N", 0.1667, 0.3333, 0.1794], ["N", 0.3333, 0.6667, 0.1794], ["N", 0.3333, 0.1667, 0.1794], ["N", 0.5, 0.5, 0.1794], ["N", 0.6667, 0.8333, 0.1794], ["N", 0.5, 0.0, 0.1794], ["N", 0.6667, 0.3333, 0.1794], ["N", 0.8333, 0.6667, 0.1794], ["N", 0.8333, 0.1667, 0.1794], ["Ga", 0.0, 0.5, 0.221], ["Ga", 0.1667, 0.8333, 0.221], ["Ga", 0.0, 0.0, 0.221], ["Ga", 0.1667, 0.3333, 0.221], ["Ga", 0.3333, 0.6667, 0.221], ["Ga", 0.3333, 0.1667, 0.221], ["Ga", 0.5, 0.5, 0.221], ["Ga", 0.6667, 0.8333, 0.221], ["Ga", 0.5, 0.0, 0.221], ["Ga", 0.6667, 0.3333, 0.221], ["Ga", 0.8333, 0.6667, 0.221], ["Ga", 0.8333, 0.1667, 0.221], ["N", 0.1667, 0.6667, 0.2346], ["N", 0.3333, 1.0, 0.2346], ["N", 0.1667, 0.1667, 0.2346], ["N", 0.3333, 0.5, 0.2346], ["N", 0.5, 0.8333, 0.2346], ["N", 0.5, 0.3333, 0.2346], ["N", 0.6667, 0.6667, 0.2346], ["N", 0.8333, 1.0, 0.2346], ["N", 0.6667, 0.1667, 0.2346], ["N", 0.8333, 0.5, 0.2346], ["N", 0.0, 0.8333, 0.2346], ["N", 1.0, 0.3333, 0.2346], ["H", 0.3333, 1.0, 0.2563], ["H", 0.1667, 0.1667, 0.2563], ["H", 0.3333, 0.5, 0.2563], ["H", 0.5, 0.8333, 0.2563], ["H", 0.6667, 0.6667, 0.2563], ["H", 0.6667, 0.1667, 0.2563], ["H", 0.8333, 0.5, 0.2563], ["H", 0.0, 0.8333, 0.2563], ["H", 1.0, 0.3333, 0.2563], ["O", 0.0105, 0.406, 0.8875], ["O", 0.1103, 0.1572, 0.7017], ["O", 0.2882, 0.088, 0.7389], ["O", 0.77, 0.1912, 0.87], ["O", 0.6878, 0.8712, 0.6361], ["Si", 0.643, 0.1204, 0.7509], ["O", 0.1406, 0.971, 0.7881], ["O", 0.5656, 0.5697, 0.881], ["O", 0.4104, 0.2319, 0.6953], ["Si", 0.1662, 0.6769, 0.8407], ["Si", 0.0029, 0.7339, 0.9404], ["Si", 0.8755, 0.4162, 0.7569], ["O", 0.6157, 0.7867, 0.8298], ["O", 0.3877, 0.3559, 0.7702], ["Si", 0.6004, 0.6016, 0.7054], ["O", 0.1623, 0.319, 0.6403], ["Si", 0.9768, 0.0305, 0.8475], ["In", 0.1648, 0.1313, 0.6601], ["Si", 0.7084, 0.8765, 0.7445], ["O", 0.8249, 0.7336, 0.6335], ["O", 0.1277, 0.9309, 0.6769], ["Si", 0.2734, 0.335, 0.9442], ["O", 0.6539, 0.2971, 0.9651], ["O", 0.4541, 0.7649, 0.9174], ["O", 0.5674, 0.181, 0.7304], ["O", 0.1579, 0.8172, 0.8313], ["O", 0.1894, 0.5833, 0.9243], ["Si", 0.8381, 0.5239, 0.6988], ["O", 0.1463, 0.3282, 0.9626], ["Si", 0.318, 0.5553, 0.7146], ["O", 0.6427, 0.7424, 0.7233], ["O", 0.6372, 0.976, 0.7412], ["O", 0.2271, 0.7509, 0.6769], ["O", 0.7078, 0.8318, 0.7767], ["O", 0.8796, 0.9911, 0.8184], ["Si", 0.1032, 0.7783, 0.6662], ["O", 0.8959, 0.9066, 0.8702], ["O", 0.6233, 0.444, 0.6245], ["O", 0.7694, 0.1452, 0.6898], ["O", 0.7564, 0.5168, 0.8529], ["O", 0.9167, 0.1559, 0.9107], ["O", 0.0223, 0.4496, 0.7706], ["Si", 0.0765, 0.5644, 0.9007], ["O", 0.437, 0.596, 0.797], ["Si", 0.5463, 0.9207, 0.9309], ["In", 0.5378, 0.3936, 0.8613], ["Si", 0.12, 0.3826, 0.7686], ["O", 0.8695, 0.9755, 0.7345], ["O", 0.3843, 0.9686, 0.7045], ["O", 0.9948, 0.355, 0.678], ["O", 0.7152, 0.5502, 0.7115], ["O", 0.347, 0.206, 0.6367], ["Si", 0.4554, 0.7243, 0.8169], ["O", 0.3201, 0.9077, 0.7668], ["O", 0.0022, 0.1816, 0.8591], ["O", 0.4106, 0.3733, 0.8268], ["Si", 0.8312, 0.865, 0.6483], ["Si", 0.9275, 0.2392, 0.881], ["O", 0.3867, 0.3407, 0.9681], ["O", 0.9786, 0.6215, 0.915], ["O", 0.0378, 0.5562, 0.8235], ["O", 0.905, 0.4848, 0.7251], ["Si", 0.4166, 0.1174, 0.716], ["O", 0.2198, 0.4647, 0.7403], ["O", 0.1305, 0.0449, 0.8396], ["O", 0.0514, 0.8896, 0.9249], ["Si", 0.757, 0.8351, 0.8095], ["Si", 0.1978, 0.9715, 0.8208], ["In", 0.9899, 0.9128, 0.7108], ["Si", 0.8272, 0.2756, 0.6684], ["O", 0.9341, 0.447, 0.9612], ["O", 0.7895, 0.4581, 0.7772], ["O", 0.5459, 0.2284, 0.8782], ["O", 0.5085, 0.8449, 0.6795], ["O", 0.7678, 0.387, 0.6765], ["O", 0.1287, 0.7595, 0.9614], ["O", 0.2541, 0.5057, 0.6828], ["Si", 0.8505, 0.0749, 0.9394], ["O", 0.4173, 0.6978, 0.6326], ["O", 0.8608, 0.6885, 0.9585], ["O", 0.0722, 0.8348, 0.7388], ["O", 0.1522, 0.6708, 0.8747], ["O", 0.3539, 0.7135, 0.7204], ["O", 0.7583, 0.2982, 0.9167], ["Si", 0.3687, 0.8221, 0.6955], ["O", 0.8203, 0.179, 0.9606], ["O", 0.346, 0.4712, 0.9237], ["O", 0.4916, 0.9543, 0.9599], ["O", 0.9734, 0.0088, 0.6354], ["In", 0.9264, 0.173, 0.7174], ["O", 0.5706, 0.572, 0.6719], ["Si", 0.1046, 0.0355, 0.9412], ["O", 0.2078, 0.1852, 0.9262], ["In", 0.2634, 0.2713, 0.7363], ["O", 0.3161, 0.6811, 0.8354], ["O", 0.8127, 0.2474, 0.6347], ["O", 0.3833, 0.6389, 0.9654], ["In", 0.753, 0.7026, 0.8658], ["O", 0.4712, 0.8597, 0.8], ["O", 0.9576, 0.6607, 0.6822], ["Si", 0.1963, 0.9395, 0.759], ["Si", 0.3444, 0.6156, 0.9321], ["O", 0.8113, 0.7273, 0.8159], ["O", 0.8063, 0.2444, 0.7498], ["O", 0.9602, 0.0342, 0.9542], ["Si", 0.6529, 0.1895, 0.8921], ["O", 0.0996, 0.7756, 0.6324], ["O", 0.3686, 0.041, 0.8162], ["O", 0.1727, 0.0334, 0.9717], ["O", 0.701, 0.9338, 0.9379], ["In", 0.5229, 0.3689, 0.6619], ["Si", 0.5276, 0.8474, 0.6457], ["Si", 0.1353, 0.4342, 0.658], ["O", 0.8362, 0.8711, 0.6817], ["In", 0.8574, 0.5592, 0.8157], ["O", 0.5708, 0.0345, 0.9066], ["Si", 0.4327, 0.9776, 0.7933], ["Si", 0.3652, 0.4235, 0.7993], ["O", 0.0553, 0.2288, 0.7536], ["Si", 0.792, 0.3175, 0.95], ["O", 0.1079, 0.5203, 0.634], ["O", 0.578, 0.1082, 0.7818], ["O", 0.4364, 0.5061, 0.7178], ["O", 0.1973, 0.3831, 0.7971], ["O", 0.5169, 0.9778, 0.6336]]}, "definitions": "The barrier for holes is the channel's valence edge less the insulator's, and that for electrons is the insulator's conduction edge less the channel's. By our own rule, the glass's valence edge passes over one filled level for every 20 anions, which in oxides usually puts it 0.2 to 0.7 eV under the highest, and with nitrogen can put it further. Its conduction edge passes over up to as many empty levels that are spread over fewer than ten atoms.", "run_times": ["r²SCAN and HSE06 on the channel's crystal (4 atoms): 11 s on 16 vCPUs (Intel Xeon).", "melt, quench and vibrations of the glass with PET-MAD, 6 runs (116 atoms): 4,463 to 4,695 s each on 4 vCPUs (AMD EPYC).", "r²SCAN relaxation of the glass in the DFT code, 6 runs (116 atoms): 132 to 743 s each on 16 vCPUs (AMD EPYC, Intel Xeon).", "levels of the glass in the DFT code, once with HSE06 and twice with dielectric-dependent PBE0, 6 runs (116 atoms): 223 to 407 s each on 16 vCPUs (AMD EPYC).", "melt and quench of the insulator on the channel with PET-MAD, 10 runs (293 atoms): 1,203 to 4,029 s each on 16 vCPUs (AMD EPYC).", "r²SCAN relaxation of the stack in the DFT code, 10 runs (383 atoms): 276 to 1,122 s each on 16 vCPUs (AMD EPYC, Intel Xeon)."]}